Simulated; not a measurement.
{"formula": "HfZnAl", "space_group": "Imma", "property": "plasma frequency and Fermi velocity", "method": {"name": "r²SCAN", "program": "The DFT code and BoltzTraP2 26.3.1", "known_error": "In our tests on 28 metals, its plasma frequencies missed the measured ones by 13% in the median and were mostly too high, most of all in the magnets Fe and FeSn, at 1.7 and 2.6 times the measured."}, "notes": ["BoltzTraP2 interpolated the bands from 2119 irreducible k-points. The sums over the Fermi surface are at 300 K, without spin–orbit coupling, averaged over magnetic domains. The plasma frequency is Drude's, unscreened. All electrons are taken to have one mean free path λ, which isn't calculated. Correlations that make electrons heavier are left out.", "These are the figures of the magnetic order that is given, and can change much with that order."], "caution": "The crystal's structure or ground state is in some doubt; see the notes after the results.", "structure": {"cell": {"a": 5.152, "b": 5.255, "c": 7.328}, "sites": [["Hf", "4e", 0, 0.25, 0.6268], ["Zn", "4c", 0.25, 0.25, 0.25], ["Al", "4a", 0, 0, 0]], "relaxed_in": "r²SCAN", "starting_structure": "a calculated one from the Materials Project"}, "values": {"plasma_frequency_eV": 3.2, "rms_fermi_velocity_1e5_m_per_s": 3.62, "resistivity_times_mean_free_path_1e-16_ohm_m2": 18.8, "lowest_plasma_frequency_eV": 2.97, "highest_plasma_frequency_eV": 3.33, "resistivity_times_mean_free_path_along_best_axis_1e-16_ohm_m2": 16.9, "resistivity_times_mean_free_path_along_worst_axis_1e-16_ohm_m2": 21.7}, "ground_state": {"method": "r²SCAN", "program": "dft", "energy_above_hull_meV_per_atom": 0, "magnetic_order": "antiferromagnetic", "kind_of_order_is_decided_in_this_method": false}, "notes_on_the_results": {"notes": ["The plasma frequency is 3.33 eV along a, 3.29 along c and 2.97 along b, with a root mean square of 3.20. On their own k-mesh, these sums have 0.50 states per eV and atom at the Fermi level.", "The resistivity times λ is 16.9 × 10⁻¹⁶ Ω m² along a, 18.3 along c and 21.7 along b, with a harmonic mean of 18.8.", "The remaining notes are on the crystal's structure and ground state.", "The magnetic order is undecided, since the lowest states are too close to rank with confidence. Only some starts reach its moments, and DFT often gives such a metal moments that the real one lacks, so this one's may not be real.", "Spin–orbit coupling takes the ground state's density of states at the Fermi level from 0.51 to 0.62 per eV per atom.", "The moments vanish in a run with spin–orbit coupling, so the magnetic order that is given may exist only without it."]}, "run_times": {"this_property": ["r²SCAN single point with band energies, 8 runs (12 atoms, 500 k-points, spin-polarised): from 30 s (bands at 115 k-points) to 82 s (bands at 1,060 k-points) on 16 vCPUs (AMD EPYC), summing to 7.4 min.", "BoltzTraP2, band interpolation and Boltzmann transport, 4 runs (12 atoms, 12 bands): from 6 s (115 irreducible k-points) to 29 s (2,119 irreducible k-points) on 4 vCPUs (AMD EPYC), summing to 48 s.", "Together these used 2.0 vCPU-hours."]}}